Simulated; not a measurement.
{"fragment": "CCHCH(O)CHCC", "formula": "C6H3O", "face": "Ru(10-11)", "about": "Part of a network of reactions for the thermal atomic layer deposition of Ru on itself. The slab was cut from the crystal at rev-vdW-DF2's lattice (a = 2.711, c = 4.276 Å), and is 6.5 Å thick, with its lowest 50% of atoms held. In rev-vdW-DF2 its surface energy is 10% above that of the lowest face that was tried, (0001). In rev-vdW-DF2's tests of this slab with Cl, CO and an adatom, a finer k-mesh than the energies' moved an energy of adsorption by up to 0.02 eV (1.0%), a wider cell (where the site was the same) by 0.008 eV (0.4%), and more held layers by 0.09 eV (4.8%), where the percentages are of those energies' mean size.", "method": "Plane-wave PAW DFT. rev-vdW-DF2 made the structures and vibrations, from starts that learned potentials proposed, and r²SCAN+rVV10, optB88-vdW and RPBE are single points on those structures. optB88-vdW is close kin to rev-vdW-DF2, so their agreement shows little, and RPBE has no dispersion, so it binds large fragments too weakly. A star marks what is adsorbed. Each fragment is alone in its cell on a clean face, where a film that grows is crowded and rough. Energies are electronic, with no zero-point energy unless they say so. The slab is Ru56, with its lowest 28 atoms held, in a cell of 0.93 nm² by 22.5 Å, with a dipole correction. Its k-mesh is 2×2 shifted for structures and 3×3 for energies, which are extrapolated from a Gaussian smearing of 0.2 eV. Each energy had a search for lower electronic states. rev-vdW-DF2's also tested for a magnet, and the other methods have spin only where it found one. Free molecules and solids were relaxed in rev-vdW-DF2 too, in cells and meshes of their own, and each method has one cutoff for them and the slab. Atoms count as bonded within 1.22 times the sum of their covalent radii plus 0.1 Å, and hollows of different stacking aren't told apart. Wavenumbers are with the slab held still, so by the reduced mass the stretch of a bond to one of its atoms is too low, by up to about half where that atom is much the lighter.", "search": "The learned potential PET-MAD relaxed 112 starts, which were made by docking it at random sites. It then tried 96 changes to the lowest. Another learned potential relaxed 144 more starts. DFT relaxed 5 of the proposed structures.", "known_errors": ["Against 9 binding energies of H, O and small molecules on Ru, Rh and Ir, derived from measurements, the mean absolute error was 0.33 eV (29% of the mean size) in rev-vdW-DF2, 0.49 (43%) in r²SCAN+rVV10, 0.33 (29%) in optB88-vdW and 0.29 (25%) in RPBE. In rev-vdW-DF2, all of them were too strong. RPBE's error is mostly that of NH₃ and two alkanes, which it binds too weakly or not at all. In rev-vdW-DF2, 7 differences between them of over 0.2 eV (0.61 on average) were 25% off, and 100% had the right sign. So rev-vdW-DF2 missed our pass mark (0.2 eV and 25%, with differences under 50% off and 85% right in sign). Trends between faces are barely tested. No measured case had a halogen, a precursor or a large ligand, or was on Mo or a compound.", "A random 75 early fragments were searched again, about three times as hard and from another seed. In rev-vdW-DF2 that found a state over 0.1 eV lower (3% of a mean formation energy) in 6 of them, by at most 0.8 eV. The larger ones among them had had about 50 to 65 starts on PET-MAD, where later ones have 112."], "first_starts_that_became_something_else_on_PET-MAD": {"CCHC(O)CHCC* + H*": 18, "cyclo[CH(CC)CH(CHC)O]*": 3, "CCHCHO* + CHCC*": 3, "cyclo[C(C)CCHCH(O)CH]*": 2, "others": 5}, "formation_energy_eV": {"reaction": "6 CH4(g) + H2O(g) → CCHCH(O)CHCC* + 11.5 H2(g)", "rev-vdW-DF2": 5.49, "r²SCAN+rVV10": 6.12, "optB88-vdW": 5.7, "RPBE": 8.14, "range": "2.65 eV, 42% of their mean size (0.63 eV without RPBE)", "signs": "agree"}, "in_rev-vdW-DF2": {"bonded": "C to 4 Ru (×2); C to 2 Ru; C to 1 Ru (×2); O to 2 Ru", "bonds_to_the_slab_Å": {"C1–Ru(s)": [1.99, 2.03, 2.43, 2.51], "C2–Ru(s)": [2.06, 2.13], "C3–Ru(s)": [2.3], "O7–Ru(s)": [2.0, 2.15], "C8–Ru(s)": [2.21], "C10–Ru(s)": [2.12, 2.12, 2.19, 2.19]}, "own_bonds_Å": {"C1–C2": 1.37, "C2–C3": 1.41, "C3–C5": 1.52, "C5–O7": 1.46, "C5–C8": 1.53, "C8–C10": 1.44}, "bader_charge_e": -1.75, "bader_charges_e": {"C1": -0.4, "C2": -0.31, "C3": -0.06, "C5": 0.46, "O7": -0.92, "C8": -0.11, "C10": -0.55}, "work_function_eV": {"clean": 5.2, "with_it": 4.6}, "d_band_centre_of_the_bonded_atoms_when_clean_eV": -1.38, "largest_move_of_a_slab_atom_Å": 0.26, "wavenumbers_cm-1": "194 207 279 322 352 364 374 396 411 471 497 514 561 654 684 800 813 855 935 957 1038 1122 1212 1217 1243 1290 1512 2852 3002 3026", "poses_and_their_eV_above_it_on_the_structures_mesh": [["C to 4 Ru (×2); C to 2 Ru; C to 1 Ru (×2); O to 2 Ru", 0.0], ["C to 4 Ru (×2); C to 2 Ru; O to 2 Ru; C to 1 Ru", 0.34], ["C to 3 Ru; C to 2 Ru; C to 1 Ru (×2); O to 2 Ru; C to 4 Ru", 0.39], ["C to 4 Ru (×2); C to 2 Ru; C to 1 Ru (×2); O to 1 Ru", 0.41], ["C to 4 Ru; C to 2 Ru; C to 1 Ru; O to 2 Ru; C to 3 Ru", 0.52]], "structure_Å": "C1 0.00 0.00 1.00; C2 -0.05 1.26 1.53; C3 0.74 2.31 2.05; H4 1.59 2.10 2.70; C5 -0.05 3.59 2.32; H6 -0.26 3.66 3.41; O7 -1.34 3.43 1.67; C8 0.62 4.87 1.83; H9 1.43 5.25 2.47; C10 -0.07 5.76 0.92; Ru(s) 1.19 -0.99 -0.25; Ru(s) 1.15 1.80 -0.15; Ru(s) -1.56 1.82 0.25; Ru(s) -1.49 -1.01 0.06; Ru(s) -1.56 4.54 0.03; Ru(s) 1.15 4.50 -0.28; Ru(s) 1.13 7.17 -0.24; Ru(s) -1.48 7.19 0.05"}, "run_times": ["a search for a fragment's poses with the learned potential PET-MAD (66 atoms): 456 s on 16 vCPUs (AMD EPYC).", "relaxations with a learned potential, and not DFT (66 atoms): 8 s on one shared H100.", "rev-vdW-DF2 relaxation of a slab, 6 runs (56 to 66 atoms): 27 to 235 s each on 16 vCPUs (AMD EPYC, Intel Xeon).", "rev-vdW-DF2 single point on a slab, with a search for lower electronic states, 3 runs (56 to 66 atoms): 19 to 218 s each on 16 vCPUs (AMD EPYC).", "r²SCAN+rVV10 single point on a slab, with a search for lower electronic states, 2 runs (56 to 66 atoms): 134 to 168 s each on 16 vCPUs (AMD EPYC, Intel Xeon).", "optB88-vdW single point on a slab, with a search for lower electronic states, 2 runs (56 to 66 atoms): 45 to 136 s each on 16 vCPUs (AMD EPYC, Intel Xeon).", "RPBE single point on a slab, with a search for lower electronic states, 2 runs (56 to 66 atoms): 65 to 123 s each on 16 vCPUs (Intel Xeon).", "rev-vdW-DF2 force constants of an adsorbate by finite differences in the DFT code, 2 runs (66 atoms): 356 to 1,043 s each on 16 vCPUs (Intel Xeon)."]}